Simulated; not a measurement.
{"formula": "CaAl2Si2O8", "space_group": "P-1", "property": "point defect", "of": {"defect": "Mg on Al's site", "site": ["Al", "2i", 0.0238, 0.7778, 0.555]}, "method": {"name": "r²SCAN supercell at one k-point, searched from several starting structures in PBEsol, corrected for its size, and set against HSE06's band edges", "program": "VASP 6.6.1, with our DFT code for the band edges and the permittivity, and pydefect 0.10.1 for the correction", "known_error": "Twenty-four acceptors' levels were 0.26 eV from measured ones on average, and mostly too deep, and localised holes were up to 0.8 eV too deep; formation energies were 0.5 eV off for Schottky and Frenkel pairs, nearly all in halides, and a like calculation of neutral oxygen vacancies was 0.8 eV off."}, "notes": ["The remaining notes are on the crystal's structure and ground state.", "The gap in r²SCAN is typically 20 to 30% too narrow, by our tests."], "caution": "Some of these results are doubtful; see the notes after them.", "values": {"host_band_gap_eV": 6.72, "stable_charges": [0, -1], "further_charges_may_be_stable": true, "transition_levels": [{"charges": "0/-1", "above_valence_band_eV": 2.11, "below_conduction_band_eV": 4.61, "kind": "hole localised at the defect"}], "formation_energy_with_fermi_level_at_valence_band_top_eV": {"0": 1.94, "-1": 4.05}, "formation_energy_with_fermi_level_in_mid_gap_eV": 0.69, "growth_for_these_energies": {"favours_the_defect": "most", "chemical_potentials_from_elements_at_0_K_eV": {"Mg": -5.22, "Al": -6.64}, "in_equilibrium_with": ["O₂ gas at 1000 K and 1 bar", "solid SiO₂ from the Materials Project", "solid Al₂SiO₅ from the Materials Project", "solid Ca₃Al₂Si₃O₁₂ from the Materials Project", "solid CaMgSi₂O₆ from the Materials Project"]}, "unpaired_electrons": {"0": 1, "-1": 0}, "capture_of_a_carrier": {"charge_before": 0, "captures": "electron", "zero_phonon_line_eV": 4.61, "relaxation_energy_eV": 1.71, "mean_phonon_energy_meV": 72, "huang_rhys_factor": 23.9, "classical_barrier_to_nonradiative_capture_eV": 1.23, "emission_peak_if_radiative_eV": 2.9, "emission_width_at_300_K_eV": 0.88}}, "structure": {"cell": {"a": 8.149, "b": 8.765, "c": 9.474, "alpha": 89.68, "beta": 82.3, "gamma": 84.89}, "sites": [["Ca", "2i", 0.1892, 0.0816, 0.0767], ["Ca", "2i", 0.2677, 0.4224, 0.5], ["Al", "2i", 0.0238, 0.7778, 0.555], ["Al", "2i", 0.1114, 0.7278, 0.0475], ["Al", "2i", 0.3802, 0.4324, 0.8101], ["Al", "2i", 0.4997, 0.0598, 0.3112], ["Si", "2i", 0.0016, 0.4458, 0.2061], ["Si", "2i", 0.1064, 0.07, 0.706], ["Si", "2i", 0.4044, 0.7607, 0.4459], ["Si", "2i", 0.4762, 0.7462, 0.9544], ["O", "2i", 0.0066, 0.0651, 0.331], ["O", "2i", 0.0088, 0.7002, 0.8982], ["O", "2i", 0.026, 0.12, 0.8703], ["O", "2i", 0.0664, 0.3778, 0.3531], ["O", "2i", 0.089, 0.2071, 0.5901], ["O", "2i", 0.1337, 0.5592, 0.1377], ["O", "2i", 0.1828, 0.4658, 0.7539], ["O", "2i", 0.2282, 0.6983, 0.5108], ["O", "2i", 0.2924, 0.8255, 0.0217], ["O", "2i", 0.295, 0.0102, 0.7122], ["O", "2i", 0.3725, 0.9148, 0.3596], ["O", "2i", 0.3955, 0.2802, 0.9289], ["O", "2i", 0.4329, 0.1314, 0.1536], ["O", "2i", 0.4455, 0.5958, 0.8723], ["O", "2i", 0.4748, 0.2154, 0.4325], ["O", "2i", 0.4974, 0.3887, 0.6414]], "relaxed_in": "r²SCAN", "starting_structure": "a calculated one from the Materials Project"}, "ground_state": {"method": "r²SCAN", "program": "our DFT code", "energy_above_hull_meV_per_atom": 4, "magnetic_order": "none"}, "notes_on_the_results": {"notes": ["Charges from +1 to −1 were calculated, in a supercell of 104 atoms whose images lie 11.4 Å apart. There, at one mean-value k-point, away from Γ, VASP relaxed 13 defect structures with PBEsol, and then, with r²SCAN, the best at each charge that the defect held. A relaxation stops, often at its first step in the second functional, once it is predicted to gain under 4 meV more in the first or 8 meV in the second, and that gain is counted. One that runs out of steps may have up to 50 meV left. The size correction (after Kumagai and Oba) uses a static permittivity of 5.5 to 10.2 by axis. Of three sites it is on the one that is lowest at a charge of −1, by 0.04 and 0.25 eV in PBEsol. Its other charges were started only there, and on another site its levels may differ. Of the four sites that Al has, only three were calculated.", "Aligned by the mean electrostatic potential, HSE06's valence-band top lies 0.84 eV below r²SCAN's, and its conduction-band bottom 0.27 eV above r²SCAN's, whose gap is 5.61 eV with the supercell's settings. Unless it is said below, a deep level stays put while those edges move, so its depth changes by that edge's shift.", "At the level (0/−1) the hole is localised on a single O (one with 1 Ca, 1 Mg and 1 Si neighbours). Its energy is taken from the orbital that it empties, in the distorted cell with that orbital filled, since r²SCAN would spread it out, and moves with the valence-band top from r²SCAN to HSE06. It isn't known whether the defect can turn positive, since no starting structure put a second hole into the first one's distortion.", "At a charge of −1, it has 4 O at 1.89 to 1.96 Å, where Al had 4 O at 1.73 to 1.78 Å. At a charge of 0 the defect has the localised hole. 83% of its orbital is on one O, with 7% on another O nearby. The first O's bond to Si, of 1.61 Å, lengthens by 0.08 Å, its bond to Mg, of 1.89 Å, lengthens by 0.08 Å, and its bond to Ca, of 2.38 Å, lengthens by 0.57 Å. The O moves 0.19 Å relative to those neighbours.", "These energies put the crystal 4 meV per atom above its competing phases of other formulas, which is within the functional's error, so it is taken as level with them, which narrows the chemical potentials' range or fixes them.", "At a charge of 0 the defect can capture an electron from the conduction-band bottom, which frees 4.61 eV. The atoms then move, by 4.4 amu^½ Å in mass-weighted distance, and give 1.71 eV to phonons, so the emission peaks at 2.90 eV. Of that relaxation, 0.46 eV is the correction for the cell's size, mostly for the ions' polarisation beyond it. The motion and its forces are only those within the cell. By the forces that set off that motion, the phonons' mean energy is 72 meV, and so the Huang–Rhys factor is 24. That makes the band 0.82 eV wide at half its height in the cold, and 0.88 eV at 300 K. The two states' parabolas cross 1.2 eV up, which is the classical barrier to capture without light. Any error in HSE06's gap passes into these energies. Stiff modes rule the phonons' mean energy, so the Huang–Rhys factor is a lower bound. In our tests in GaN, this method's emission peaks were 0.15 to 0.9 eV too low.", "These further numbers aren't settled. A state at a charge of +1 isn't counted, since this method can't put a further, loosely held hole on the same footing as the trapped first one. If it is counted, then by r²SCAN's own states, at +1, 0 and −1, without the trapped one, (+1/0) lies 0.83 eV above the valence-band top.", "By this method a hole also traps itself in the perfect crystal, by 1.08 eV, so no more than the rest of its depth binds it to the defect.", "O₂ is taken as no richer than at 1000 K and 1 bar, and all else is at 0 K. With the Fermi level less than 2.67 eV below the conduction-band bottom its energy is below zero, so it would form until it had pushed the Fermi level back.", "Only the nearest neighbours are listed, so longer bonds may be left out. HSE06 often makes so wide a gap too narrow, by a few tenths of an eV or, in the widest, by over 2 eV, so levels may lie further from one edge or both than is given, and one just inside the true gap may be missed. The edges' error also passes into the formation energies of charged states, and of those with a shallow or localised carrier.", "Another form of this crystal is 4 meV per atom lower, so this one may be unstable to a distortion that this supercell can't hold."]}, "run_times": {"this_property": ["Our DFT code, r²SCAN single point (52 atoms, 16 k-points): 9 s on 16 vCPUs (AMD EPYC).", "Our DFT code, HSE06 single point (52 atoms, 12 k-points): 2.5 min on 32 vCPUs (AMD EPYC).", "Our DFT code, r²SCAN single point with band energies (52 atoms, 36 k-points, bands at 4 k-points): 17 s on 16 vCPUs (AMD EPYC).", "Our DFT code, r²SCAN DFPT Γ-point phonons, permittivity and Born charges with their ground state (52 atoms, 16 k-points, further k-points of its own for the field's response): 9 s on one H100 GPU.", "pydefect, finite-size charge corrections, 18 runs: 2 to 4 s each on 4 vCPUs (AMD EPYC), summing to 49 s.", "Its runs, timed or not, include those on the perfect crystal, and any on an element, but not those behind its hull of competing phases."]}}